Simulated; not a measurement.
{"formula": "Cs2KTaTe4", "space_group": "I-42m", "property": "effective masses", "method": {"name": "r²SCAN+rVV10 without spin–orbit coupling or phonons, as the bare bands' conductivity masses, averaged over each edge's carriers at 300 K", "program": "The DFT code and BoltzTraP2 26.3.1", "known_error": "In our tests against HSE06 with spin–orbit coupling, r²SCAN's mean masses were 8% off for the electrons of 12 semiconductors and 13% off for the holes of nine, which were mostly too light."}, "notes": ["A carrier's mass is the harmonic mean over directions.", "The distance to the next band is the least at one k-point, among the states within 0.1 eV of the edge.", "Spin–orbit coupling on its heavy atoms can change the masses markedly.", "Spin–orbit coupling splits a degenerate valence top, and can make the holes' density-of-states mass lighter.", "Coordinates of k are in the reciprocal axes of the conventional cell.", "The remaining notes are on the crystal's structure and ground state.", "The gap in r²SCAN+rVV10 is typically 20 to 30% too narrow, by our tests.", "With spin–orbit coupling a gap in r²SCAN+rVV10 is usually too narrow, so it needn't be nearer the real one than the gap without."], "structure": {"cell": {"a": 9.118, "c": 8.398}, "sites": [["Cs", "4c", 0, 0.5, 0], ["K", "2a", 0, 0, 0], ["Ta", "2b", 0, 0, 0.5], ["Te", "8i", 0.1657, 0.1657, 0.3189]], "relaxed_in": "r²SCAN+rVV10", "starting_structure": "a calculated one from the Open Quantum Materials Database"}, "values": {"electron_mass_mₑ": 0.87, "electron_masses_by_direction_mₑ": {"in the ab plane": 0.79, "along c": 1.1}, "electron_density_of_states_mass_mₑ": 0.84, "effective_density_of_conduction_states_at_300_K_per_cm3": 1.9e+19, "conduction_bottom_at": "zone-boundary point k = (1, 0, 0)", "distance_to_the_next_conduction_band_eV": 0.07, "hole_mass_mₑ": 1.1, "hole_masses_by_direction_mₑ": {"in the ab plane": 0.93, "along c": 1.4}, "hole_density_of_states_mass_mₑ": 1.7, "effective_density_of_valence_states_at_300_K_per_cm3": 5.7e+19, "valence_top_at": "zone-boundary point k = (1, 0, 0)", "distance_to_the_next_valence_band_eV": 0.0}, "ground_state": {"method": "r²SCAN+rVV10", "program": "dft", "energy_above_hull_meV_per_atom": 46, "magnetic_order": "none"}, "notes_on_the_results": {"notes": ["Two bands meet at the valence top, to within 5 meV."]}, "run_times": {"this_property": ["r²SCAN+rVV10 single point with band energies, 2 runs (8 atoms, 3×3×3 k-mesh): 16 s (bands at 27 k-points) and 18 s (bands at 38 k-points) on 4 vCPUs (AMD EPYC).", "r²SCAN+rVV10 single point with band energies, 4 runs (8 atoms, 3×3×3 k-mesh): from 11 s (bands at 124 k-points) to 26 s (bands at 320 k-points) on 16 vCPUs (AMD EPYC), summing to 66 s.", "BoltzTraP2, band interpolation and Boltzmann transport (8 atoms, 5 bands, 275 irreducible k-points): 7 s on 4 vCPUs (AMD EPYC).", "Together these used 20 vCPU-minutes."]}}